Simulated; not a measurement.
{"formula": "BiIrSe", "space_group": "P2_13", "property": "surface energy and band edges", "of": {"face": "(1 1 0)", "termination": "Bi, with BiIrSe at 1.08 Å beneath it as cut"}, "method": {"name": "r²SCAN on a slab, with HSE06 for the band edges that are marked so", "program": "dft", "known_error": "In our tests on ten faces, ionisation energies were on average 0.4 eV off in HSE06 and 0.8 in r²SCAN, and up to 1.1 and 1.7 too low (MgO), and seven faces' affinities 0.3 and 0.4 eV off on average, and up to 0.9 and 1.2; the surface energy is untested."}, "notes": ["The band edges given are the crystal's own.", "The surface stress is rough: in our test on one face of a metal, it went from 0.8 to 1.9 N/m with the mesh and the thickness.", "The cut parts a slightly buckled plane of atoms, and a face that ends in the whole plane can have very different values.", "The cut breaks 7.0 Bi–Ir (2.70 Å), 3.5 Bi–Se (2.75 Å) and 3.5 Ir–Se (2.57 Å) bonds per nm², for the two new faces together.", "The slab is bare and stoichiometric. A learned potential (PET-OMat) chose its cut and starting positions, from which r²SCAN relaxed it, with its middle held. A reconstruction may have been missed.", "The remaining notes are on the crystal's structure and ground state.", "Without spin–orbit coupling, the gap in r²SCAN of a compound of Pb, Bi or Po can be far wider than the real one, as it is in PbTe and Bi₂Te₃.", "With spin–orbit coupling a gap in r²SCAN is usually too narrow, so it needn't be nearer the real one than the gap without."], "caution": "Some of these results are doubtful; see the notes after them.", "structure": {"cell": {"a": 6.345}, "sites": [["Bi", "4a", 0.3703, 0.3703, 0.3703], ["Ir", "4a", 0.0132, 0.0132, 0.0132], ["Se", "4a", 0.6208, 0.6208, 0.6208]], "relaxed_in": "r²SCAN", "starting_structure": "a calculated one from the Materials Project", "slab": {"atoms": 60, "thickness_A": 22.4, "surface_cell": {"a": 6.34, "b": 8.97, "gamma": 90.0}}}, "values": {"surface_energy_J_per_m2": 1.26, "ionisation_energy_eV": 4.77, "electron_affinity_eV": 3.97, "ionisation_energy_hse06_eV": 4.92, "electron_affinity_hse06_eV": 3.73, "work_function_eV": 4.43, "gap_at_face_eV": 0.0, "tensile_surface_stress_averaged_over_directions_N_per_m": 0.4, "outer_atoms_move_out_from_slab_middle_A": {"Bi": -0.17}}, "ground_state": {"method": "r²SCAN", "program": "dft", "energy_above_hull_meV_per_atom": 0, "magnetic_order": "none"}, "notes_on_the_results": {"notes": ["Relaxing moves Bi atoms by up to 1.1 Å, so the values are of a face that has rearranged, and may no longer end as it was cut.", "The face has states of its own at the Fermi level. Moments or a larger reconstruction could open a gap and lower the energy.", "The band edges in HSE06 rest on its gap for the crystal, of 1.18 eV. In our tests on eight semiconductors of Ru or Ir, HSE06's gaps were 0.3 eV wider than measured on average, and r²SCAN's were the nearer in six.", "HSE06 was run on a mesh that is coarse for a slab with no gap, so its band edges are less sure.", "The values leave out spin–orbit coupling, which takes the crystal's gap from 0.80 to 0.64 eV, and can move both band edges.", "Another cut of this face gives 1.17 J/m²."]}, "run_times": {"this_property": ["The learned potential PET-OMat, first guess at the structure, which DFT may not use (12 atoms): 8 s on 4 vCPUs (AMD EPYC).", "The learned potential PET-OMat, screening and relaxations of candidate slabs, 3 runs (at most 128 atoms): from 55 s (1 face) to 3.7 min (7 faces) on 16 vCPUs (AMD EPYC), summing to 6.5 min.", "r²SCAN relaxation in a fixed cell, 3 runs (cell with vacuum): from 2.2 min (24 atoms, 16 k-points, 5 steps) to 5.7 min (48 atoms, 8 k-points, 7 steps) on 4 vCPUs (AMD EPYC), summing to 11 min.", "r²SCAN relaxation in a fixed cell (36 atoms, 30 k-points, cell with vacuum, 6 steps): 1.8 min on 16 vCPUs (AMD EPYC).", "r²SCAN single point, 6 runs: from 22 s (12 atoms, 150 k-points) to 10 min (36 atoms, 63 k-points, cell with vacuum) on 4 vCPUs, summing to 17 min.", "r²SCAN relaxation in a fixed cell, 6 runs (cell with vacuum): from 68 s (36 atoms, 12 k-points, 9 steps) to 3.6 min (60 atoms, 30 k-points, 7 steps) on 16 vCPUs, summing to 13 min.", "r²SCAN single point, 8 runs (cell with vacuum): from 21 s (36 atoms, 12 k-points) to 2.5 min (60 atoms, 63 k-points) on 16 vCPUs (AMD EPYC), summing to 8.2 min.", "r²SCAN single point, 2 runs: 20 s (24 atoms, 9 k-points, cell with vacuum) and 25 s (12 atoms, 160 k-points) on 4 vCPUs (AMD EPYC).", "r²SCAN single point with band energies, 4 runs (cell with vacuum): from 54 s (36 atoms, 25 k-points, bands at 16 k-points) to 4.3 min (60 atoms, 63 k-points, bands at 16 k-points) on 16 vCPUs (AMD EPYC), summing to 12 min.", "r²SCAN single point with band energies, 2 runs (12 atoms, bands at 1 k-point): 9 s (54 k-points) and 12 s (5×5×5 k-mesh) on 4 vCPUs (AMD EPYC).", "HSE06 single point with band energies (12 atoms, 54 k-points, bands at 4 k-points): 58 s on 16 vCPUs (AMD EPYC).", "HSE06 single point (12 atoms, 54 k-points): 34 s on 16 vCPUs (AMD EPYC).", "HSE06 single point, 4 runs (cell with vacuum): from 57 s (24 atoms, 9 k-points) to 5.6 min (36 atoms, 12 k-points) on 16 vCPUs, summing to 15 min.", "Together these used 18 vCPU-hours.", "These runs were for 4 cuts of its faces together."]}}